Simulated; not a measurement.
{"fragment": "Al(N(CH3)2)2Cp", "formula": "AlC9H17N2", "abbreviations": {"Cp": "cyclopentadienyl, C5H5"}, "face": "NiAl(100)", "about": "Part of a network of reactions for the thermal atomic layer deposition of NiAl on itself. The slab was cut from the crystal at rev-vdW-DF2's lattice (a = 2.881 Å), and is 8.6 Å thick, with its lowest 57% of atoms held and Al outermost. In rev-vdW-DF2 its surface energy is 26% above that of the lowest face that was tried, (110), at chemical potentials midway between those of the film's equilibria with its two neighbouring solids. In rev-vdW-DF2's tests of this slab with Cl, CO and an adatom, a finer k-mesh than the energies' moved an energy of adsorption by up to 0.02 eV (1.4%), a wider cell (where the site was the same) by 0.007 eV (0.4%), and more held layers by 0.03 eV (1.9%), where the percentages are of those energies' mean size.", "method": "Plane-wave PAW DFT. rev-vdW-DF2 made the structures and vibrations, from starts that learned potentials proposed, and r²SCAN+rVV10, optB88-vdW and RPBE are single points on those structures. optB88-vdW is close kin to rev-vdW-DF2, so their agreement shows little, and RPBE has no dispersion, so it binds large fragments too weakly. A star marks what is adsorbed. Each fragment is alone in its cell on a clean face, where a film that grows is crowded and rough. Energies are electronic, with no zero-point energy unless they say so. The slab is Al72Ni54, with its lowest 72 atoms held, in a cell of 1.49 nm² by 27.5 Å, with a dipole correction. Its k-mesh is 2×2 shifted for structures and 3×3 shifted for energies, which are extrapolated from a Gaussian smearing of 0.2 eV. Each energy had a search for lower electronic states. rev-vdW-DF2's also tested for a magnet, and the other methods have spin only where it found one. Free molecules and solids were relaxed in rev-vdW-DF2 too, in cells and meshes of their own, and each method has one cutoff for them and the slab. Atoms count as bonded within 1.22 times the sum of their covalent radii plus 0.1 Å, and hollows of different stacking aren't told apart. Wavenumbers are with the slab held still, so by the reduced mass the stretch of a bond to one of its atoms is too low, by up to about half where that atom is much the lighter.", "search": "The learned potential PET-MAD relaxed 112 starts, which were made by docking it at random sites. It then tried 96 changes to the lowest. Another learned potential relaxed 144 more starts. DFT relaxed 2 of the proposed structures.", "known_errors": ["Against 9 binding energies of H, O and small molecules on Ru, Rh and Ir, derived from measurements, the mean absolute error was 0.33 eV (29% of the mean size) in rev-vdW-DF2, 0.49 (43%) in r²SCAN+rVV10, 0.33 (29%) in optB88-vdW and 0.29 (25%) in RPBE. In rev-vdW-DF2, all of them were too strong. RPBE's error is mostly that of NH₃ and two alkanes, which it binds too weakly or not at all. In rev-vdW-DF2, 7 differences between them of over 0.2 eV (0.61 on average) were 25% off, and 100% had the right sign. So rev-vdW-DF2 missed our pass mark (0.2 eV and 25%, with differences under 50% off and 85% right in sign). Trends between faces are barely tested. No measured case had a halogen, a precursor or a large ligand, or was on Mo or a compound.", "In all 26 whole reactions that were checked against tabulated enthalpies (of metal halides, carbonyls and RuO₄), all four methods put the way from the gaseous precursor to the film too far uphill, by a mean 1.6 to 1.9 eV a molecule (47% to 57% of the mean size). Their spread doesn't show this error, and how it's shared among the steps is unknown.", "A random 75 early fragments were searched again, about three times as hard and from another seed. In rev-vdW-DF2 that found a state over 0.1 eV lower (3% of a mean formation energy) in 6 of them, by at most 0.8 eV. The larger ones among them had had about 50 to 65 starts on PET-MAD, where later ones have 112."], "adsorption_energy_eV": {"reaction": "Al(N(CH3)2)2Cp(g) → Al(N(CH3)2)2(Cp)*", "rev-vdW-DF2": -4.31, "r²SCAN+rVV10": -4.56, "optB88-vdW": -4.4, "RPBE": -1.96, "range": "2.60 eV, 68% of their mean size (0.25 eV without RPBE)", "signs": "agree"}, "formation_energy_eV": {"reaction": "Al(solid) + 9 CH4(g) + 2 NH3(g) → Al(N(CH3)2)2(Cp)* + 12.5 H2(g)", "rev-vdW-DF2": 4.92, "r²SCAN+rVV10": 5.89, "optB88-vdW": 4.51, "RPBE": 9.01, "range": "4.50 eV, 74% of their mean size (1.38 eV without RPBE)", "signs": "agree"}, "desorption": {"about": "Whole, by detailed balance with an ideal gas, assuming that every collision sticks with no barrier, on 15 sites a nm². It may react sooner. The adsorbate's atoms vibrate harmonically on a rigid slab, with imaginary modes and those under 50 cm⁻¹ raised to that, which understates the entropy of what is loosely bound.", "°C": [200, 300, 400], "rev-vdW-DF2_zero_point_change_on_adsorbing_eV": 0.02, "free_energy_of_adsorption_at_10_Pa_eV": {"rev-vdW-DF2": [-2.49, -2.11, -1.73], "r²SCAN+rVV10": [-2.74, -2.35, -1.97], "optB88-vdW": [-2.59, -2.2, -1.82], "RPBE": [-0.14, 0.25, 0.63]}, "log10_rate_constant_per_s": {"rev-vdW-DF2": [-22.8, -14.8, -9.2], "r²SCAN+rVV10": [-25.4, -16.9, -11.0], "optB88-vdW": [-23.8, -15.6, -9.9], "RPBE": [2.3, 5.9, 8.4], "range": [27.7, 22.8, 19.4], "range_without_RPBE": [2.6, 2.1, 1.8]}}, "in_rev-vdW-DF2": {"bonded": "Al to 4 Al and 1 Ni; N to 1 Al (×2); C to 1 Al (×4)", "bonds_to_the_slab_Å": {"Al1–Al(s)": [2.74, 2.74, 3.01, 3.01], "Al1–Ni(s)": [2.75], "N6–Al(s)": [2.02], "N15–Al(s)": [2.02], "C20–Al(s)": [2.07], "C22–Al(s)": [2.03], "C24–Al(s)": [2.03], "C26–Al(s)": [2.07]}, "own_bonds_Å": {"Al1–N6": 1.98, "C2–N6": 1.49, "N6–C7": 1.48, "Al1–N15": 1.98, "C11–N15": 1.49, "N15–C16": 1.48, "C20–C22": 1.55, "C22–C24": 1.55, "C24–C26": 1.55, "Al1–C28": 1.98, "C20–C28": 1.55, "C26–C28": 1.55}, "bader_charge_e": -2.97, "bader_charges_e": {"Al1": 2.1, "C2": 0.28, "N6": -1.52, "C7": 0.3, "C11": 0.28, "N15": -1.52, "C16": 0.3, "C20": -0.59, "C22": -0.61, "C24": -0.61, "C26": -0.59, "C28": -0.66}, "work_function_eV": {"clean": 4.24, "with_it": 3.59}, "d_band_centre_of_the_bonded_atoms_when_clean_eV": -1.97, "largest_move_of_a_slab_atom_Å": 0.62, "wavenumbers_cm-1": "87 110 123 147 171 183 195 204 207 208 219 247 250 256 272 283 291 335 368 378 397 416 432 445 496 529 533 539 624 676 717 805 843 856 887 892 907 929 934 963 986 1010 1014 1015 1046 1071 1076 1083 1090 1128 1130 1135 1137 1175 1192 1198 1200 1220 1379 1384 1405 1409 1414 1421 1426 1429 1431 1442 1451 1460 2837 2883 2885 2893 2894 2898 2917 2940 2941 2947 2951 2955 2959 2999 3017 3042 3043", "poses_and_their_eV_above_it_on_the_structures_mesh": [["Al to 4 Al and 1 Ni; N to 1 Al (×2); C to 1 Al (×4)", 0.0], ["Al to 2 Al; N to 1 Al; C to 1 Al (×4)", 0.47]], "structure_Å": "Al1 0.00 0.00 1.96; C2 2.12 -1.68 2.83; H3 3.19 -1.97 2.79; H4 1.81 -1.65 3.89; H5 1.54 -2.44 2.31; N6 1.94 -0.34 2.20; C7 2.84 0.57 2.93; H8 2.52 0.70 3.98; H9 3.87 0.16 2.93; H10 2.89 1.56 2.45; C11 -1.68 2.12 2.83; H12 -1.97 3.19 2.79; H13 -1.65 1.81 3.89; H14 -2.44 1.54 2.31; N15 -0.34 1.94 2.20; C16 0.57 2.84 2.93; H17 0.70 2.52 3.98; H18 0.16 3.87 2.93; H19 1.56 2.89 2.45; C20 -2.66 -0.97 2.02; H21 -3.27 -0.25 2.59; C22 -3.42 -2.32 1.88; H23 -4.13 -2.48 2.71; C24 -2.32 -3.42 1.88; H25 -2.48 -4.13 2.71; C26 -0.97 -2.66 2.02; H27 -0.25 -3.27 2.59; C28 -1.30 -1.30 2.69; H29 -1.42 -1.42 3.79; Ni(s) -0.10 -0.10 -0.78; Al(s) -2.35 -0.28 0.10; Al(s) 2.07 -0.29 0.20; Al(s) -0.28 -2.35 0.10; Al(s) -0.29 2.07 0.19; Al(s) -4.32 -2.31 0.06; Al(s) -2.31 -4.32 0.06"}, "notes_on_the_results": {"doubts": ["It has a ring that lies on the slab, and holds its Al by only one carbon, so it's well on the way to splitting."]}, "run_times": ["a search for a fragment's poses with the learned potential PET-MAD (155 atoms): 2,073 s on 16 vCPUs (AMD EPYC).", "relaxations with a learned potential, and not DFT (155 atoms): 31 s on one shared H100.", "rev-vdW-DF2 relaxation of a slab, 3 runs (126 to 155 atoms): 69 to 216 s each on 16 vCPUs (AMD EPYC, Intel Xeon).", "rev-vdW-DF2 single point on a slab, with a search for lower electronic states, 3 runs (126 to 155 atoms): 41 to 1,527 s each on 16 vCPUs (AMD EPYC, Intel Xeon).", "r²SCAN+rVV10 single point on a slab, with a search for lower electronic states, 2 runs (126 to 155 atoms): 311 to 381 s each on 16 vCPUs (Intel Xeon).", "optB88-vdW single point on a slab, with a search for lower electronic states, 2 runs (126 to 155 atoms): 259 to 464 s each on 16 vCPUs (Intel Xeon).", "RPBE single point on a slab, with a search for lower electronic states, 2 runs (126 to 155 atoms): 196 s each on 16 vCPUs (Intel Xeon).", "rev-vdW-DF2 force constants of an adsorbate by finite differences in the DFT code, 5 runs (155 atoms): 1,084 to 2,051 s each on 16 vCPUs (AMD EPYC, Intel Xeon)."]}